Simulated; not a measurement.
{"step": "Al(N(CH3)2)3* → Al(N(CH3)2)2* + N(CH3)2*", "covered_by": "N(CH3)2*, 5 in the cell, or 3.1 a nm²", "face": "RuAl(100)", "about": "Part of a network of reactions for the thermal atomic layer deposition of RuAl on itself. The slab was cut from the crystal at rev-vdW-DF2's lattice (a = 2.993 Å), and is 8.8 Å thick, with its lowest 57% of atoms held and Al outermost. In rev-vdW-DF2 it had the lowest surface energy of 8 endings of 5 low-index faces that aren't polar, each in its smallest cell, at chemical potentials midway between those of the film's equilibria with its two neighbouring solids. In rev-vdW-DF2's tests of this slab with Cl, CO and an adatom, a finer k-mesh than the energies' moved an energy of adsorption by up to 0.02 eV (0.9%), a wider cell (where the site was the same) by 0.02 eV (0.9%), and more held layers by 0.02 eV (1.2%), where the percentages are of those energies' mean size.", "method": "Plane-wave PAW DFT in our DFT code. rev-vdW-DF2 made the structures and vibrations, from starts that learned potentials proposed, and r²SCAN+rVV10, optB88-vdW and RPBE are single points on those structures. optB88-vdW is close kin to rev-vdW-DF2, so their agreement shows little. RPBE has no dispersion, so it binds large fragments too weakly, to the slab and to each other. A star marks what is adsorbed. Energies are electronic, with no zero-point energy unless they say so. PET-MAD ran with D3 dispersion. The slab is Al72Ru54, with its lowest 72 atoms held, in a cell of 1.61 nm² by 27.5 Å, with a dipole correction. Its k-mesh is 2×2 shifted for structures and 3×3 for energies, which are extrapolated from a Gaussian smearing of 0.2 eV. Each energy had a search for lower electronic states. rev-vdW-DF2's also tested for a magnet, and the other methods have spin only where it found one. In a bond or a structure the slab's atoms are marked (s) and the layer's (l), and z is from the slab's highest atom under the layer alone. Atoms count as bonded within 1.22 times the sum of their covalent radii plus 0.1 Å, and hollows of different stacking aren't told apart. Wavenumbers are with the slab held still, so by the reduced mass the stretch of a bond to one of its atoms is too low, by up to about half where that atom is much the lighter. The layer is held still too, so the stretch of a heavy atom's bond to one of its light atoms can be several times too low. The layer's copies are spectators, and whatever the equation names is added to them. Every structure has that same count, which stay whole on the slab but are arranged anew, and its energy is taken against the layer alone, as its own search arranged it, which needn't be the lowest way. What is added can squeeze the spectators into the rest of a small cell, which can cost more than on a wide face at this coverage. Only a metal atom that is added, bare or in a complex, may bond to spectators, and not if one of its ligands is their like. Any other bond to one counts as another species, and so as another step. Whether such a layer would form, or last at a process's temperature, isn't tested here. Each reactant and product is at its lowest found, in a cell of its own with the whole layer. But Al(N(CH3)2)3* was sought by landing the free molecule, so a lower form may lie behind a barrier. A path may pass through such a form, and the values still count from the given one.", "the_layer_alone_in_rev-vdW-DF2": {"copies_by_their_bonds": {"N to 2 Al": 5}}, "search": "The learned potential PET-MAD began 18 scans and 40 guesses with the bonds half made, tried tops in 96 further arrangements of the spectators, and refined the lowest. DFT tried 2 of its lowest paths, and a lower one may exist. Moves between sites, of the spectators too, are taken to be faster than the step.", "known_errors": ["Against 15 barriers of small molecules on Ru, Rh, Ir and NiAl, derived from measurements (three are those of functionals that match molecular beams, one of them RPBE), the mean absolute error was 0.41 eV (46% of the mean size) in rev-vdW-DF2, 0.50 (55%) in r²SCAN+rVV10, 0.35 (39%) in optB88-vdW and 0.16 (18%) in RPBE. On average rev-vdW-DF2 put the 7 from the gas 0.56 eV (77%) too low, the 5 splittings on the surface 0.29 eV (31%) too low and the 3 recombinations 0.28 eV (22%) too high. In rev-vdW-DF2, 29 differences between them of over 0.2 eV (0.87 on average) were 58% off, and 86% had the right sign. So rev-vdW-DF2 missed our pass mark (0.2 eV and 25%, with differences under 50% off and 85% right in sign). RPBE met it. Trends between faces are barely tested. No measured case had a halogen, a precursor or a large ligand, or was on Mo or a silicide.", "In all 26 whole reactions that were checked against tabulated enthalpies (of metal halides, carbonyls and RuO₄), all four methods put the way from the gaseous precursor to the film too far uphill, by a mean 1.6 to 1.9 eV a molecule (47% to 57% of the mean size). Their spread doesn't show this error, and how it's shared among the steps is unknown.", "That check is of clean faces. Among spectators only two values were checked, water's binding among O on Ru and CO's barrier to burning among O on Rh (with 0.44 of a layer, against the measured 0.5), and the mean absolute error was 0.18 eV (20% of the mean size) in rev-vdW-DF2, 0.33 (37%) in r²SCAN+rVV10, 0.18 (21%) in optB88-vdW and 0.27 (30%) in RPBE. These are too few for a pass.", "A lower arrangement may exist. A fragment that is no step's reactant has seldom had such a start.", "Of 161 random states and tops on covered faces, a search twice as long from another seed found one lower by over 0.1 eV for 29 (18%), by 1.12 eV at most, and only a higher one for 25. It found one for 1 of the 2 that had none.", "In 14 random cases with no spin in the narrower cells, VASP's r²SCAN+rVV10 gave the saddles' heights over their two ends within 0.008 eV of this program's on average (1.0% of their mean size), and 0.04 eV at worst."], "outcome": "The top is a saddle that was converged on DFT's forces, with a negative curvature along its mode. DFT relaxations from its two sides gave the structures before and after it. Those could stop at 0.05 eV/Å, so either may be a shelf and no true minimum.", "top_above_the_reactants_eV": {"covered": {"rev-vdW-DF2": 0.84, "r²SCAN+rVV10": 0.97, "optB88-vdW": 0.83, "RPBE": 0.76, "range": "0.21 eV, 25% of their mean size (0.14 eV without RPBE)"}, "clean": {"rev-vdW-DF2": 0.8, "r²SCAN+rVV10": 0.93, "optB88-vdW": 0.78, "RPBE": 0.64}}, "top_above_the_free_molecule_eV": {"covered": {"rev-vdW-DF2": -1.47, "r²SCAN+rVV10": -1.65, "optB88-vdW": -1.65, "RPBE": 1.59, "range": "3.24 eV, 204% of their mean size (0.18 eV without RPBE)", "signs": "differ, but only by RPBE's"}, "clean": {"rev-vdW-DF2": -2.16, "r²SCAN+rVV10": -2.19, "optB88-vdW": -2.27, "RPBE": -0.51}}, "rise_of_the_top_from_the_clean_face_eV": {"rev-vdW-DF2": 0.7, "r²SCAN+rVV10": 0.53, "optB88-vdW": 0.62, "RPBE": 2.1, "range": "1.57 eV, 159% of their mean size (0.17 eV without RPBE)", "signs": "agree"}, "rates": {"about": "By transition-state theory, at kT/h over the highest in free energy of the top and the two sides, with no tunnelling, diffusion or count of equivalent paths. Where two fragments meet, a constant is per site, and is to be multiplied by both coverages. The adsorbate's atoms vibrate harmonically on a rigid slab, with imaginary modes and those under 50 cm⁻¹ raised to that, which understates the entropy of what is loosely bound. They leave out the layer's own vibrations and the entropy of its arrangements. The products apart have no energy here, so no rise to them is counted.", "°C": [200, 300, 400], "forward": {"rev-vdW-DF2_zero_point_change_to_the_top_eV": -0.04, "rev-vdW-DF2_prefactor_over_the_top_at_300_°C_per_s": "7.4e+12", "log10_rate_constant_per_s": {"rev-vdW-DF2": [4.3, 5.8, 6.9], "r²SCAN+rVV10": [2.9, 4.7, 5.9], "optB88-vdW": [4.3, 5.9, 6.9], "RPBE": [5.1, 6.5, 7.5], "range": [2.2, 1.8, 1.6], "range_without_RPBE": [1.4, 1.2, 1.0]}}, "from_the_gas": {"about": "Of an ideal gas that is trapped at every collision, and then either leaves or takes this step, on 15 sites a nm². It assumes a free way to where the path begins, which may be a ready hole in the layer, so the real chance may be orders of magnitude lower.", "collisions_per_site_and_s_at_10_Pa": [6400.0, 5800.0, 5400.0], "log10_chance_per_collision_if_the_way_in_is_free": {"rev-vdW-DF2": [0.0, 0.0, 0.0], "r²SCAN+rVV10": [0.0, 0.0, 0.0], "optB88-vdW": [0.0, 0.0, 0.0], "RPBE": [-25.6, -22.5, -20.2], "range": [25.6, 22.5, 20.2], "range_without_RPBE": [0.0, 0.0, 0.0]}}}, "in_rev-vdW-DF2": {"apart": {"Al(N(CH3)2)3*": "Al to 4 Al and 1 Ru; N to 1 Al (×2)"}, "along_the_path": {"before": {"eV_against_the_top_on_the_structures_mesh": -0.83, "parting_Al1–N15_Å": 2.01, "bonded": "Al to 4 Al and 1 Ru; N to 1 Al (×2)"}, "top": {"eV_against_the_top_on_the_structures_mesh": 0.0, "parting_Al1–N15_Å": 3.18, "bonded": "Al to 4 Al and 1 Ru; N to 1 Al (×2)"}, "after": {"eV_against_the_top_on_the_structures_mesh": -0.14, "parting_Al1–N15_Å": 3.63, "bonded": "Al to 4 Al and 1 Ru; N to 2 Al; N to 1 Al"}}, "at_the_top": {"bonds_to_the_slab_Å": {"Al1–Ru(s)": [2.46], "Al1–Al(s)": [2.68, 2.83, 2.85, 3.0], "N15–Al(s)": [1.96], "N24–Al(s)": [2.03]}, "own_bonds_Å": {"Al1–N6": 1.83, "C2–N6": 1.45, "N6–C7": 1.45, "C11–N15": 1.45, "N15–C16": 1.45, "Al1–N24": 1.97, "C20–N24": 1.47, "N24–C25": 1.47}, "bader_charge_e": -0.55, "bader_charges_e": {"Al1": 2.0, "C2": 0.35, "N6": -1.38, "C7": 0.35, "C11": 0.32, "N15": -1.37, "C16": 0.34, "C20": 0.31, "N24": -1.49, "C25": 0.3}, "work_function_eV": {"the_layer_alone": 2.92, "with_it": 2.83}, "wavenumbers_cm-1": "122i 78 93 107 118 145 157 161 181 191 200 218 228 234 244 255 257 264 280 291 296 306 310 368 372 398 453 475 514 613 922 942 972 1036 1040 1055 1076 1077 1079 1119 1121 1125 1136 1150 1154 1206 1218 1249 1375 1376 1388 1393 1399 1403 1410 1415 1417 1421 1428 1430 1434 1437 1451 1452 1457 1469 2833 2835 2839 2846 2854 2865 2867 2874 2902 2904 2911 2951 2953 2955 2987 3003 3012 3029", "to_the_nearest_spectators_Å": ["H28–H(l) 1.93", "H14–H(l) 2.02", "H27–H(l) 2.15"], "structure_Å": "Al1 0.00 0.00 1.51; C2 1.55 -1.86 3.18; H3 1.88 -2.22 2.19; H4 2.45 -1.53 3.74; H5 1.14 -2.73 3.75; N6 0.59 -0.79 3.05; C7 0.17 -0.35 4.36; H8 -0.60 0.44 4.30; H9 1.02 0.05 4.96; H10 -0.26 -1.18 4.95; C11 -2.54 -2.00 2.56; H12 -3.38 -2.61 2.97; H13 -1.91 -1.69 3.42; H14 -1.94 -2.64 1.91; N15 -3.04 -0.87 1.79; C16 -3.85 -0.03 2.66; H17 -3.27 0.40 3.50; H18 -4.69 -0.60 3.11; H19 -4.28 0.80 2.08; C20 -1.42 2.45 2.59; H21 -2.30 2.04 2.08; H22 -1.49 2.22 3.67; H23 -1.43 3.55 2.48; N24 -0.20 1.89 2.00; C25 0.96 2.43 2.73; H26 0.94 2.16 3.80; H27 1.89 2.06 2.28; H28 0.96 3.53 2.65; Ru(s) -0.11 -0.12 -0.95; Al(s) -0.08 2.20 -0.01; Al(s) 2.21 -0.13 -0.24; Al(s) -2.43 -0.27 0.03; Al(s) -0.07 -2.42 -0.27; H(l) 1.42 5.39 2.94; H(l) -0.98 -3.94 3.11; H(l) 3.51 0.80 2.95"}}, "notes": ["In RPBE the reactant lies above the free molecule at this structure, so barriers and rates from that state mean little there."], "doubts": ["The barrier to getting through the layer from the gas has no estimate here, and may be what limits this step."], "run_times": ["a search for a fragment's layers with the learned potential PET-MAD (225 atoms): 5,177 s on 16 vCPUs (Intel Xeon).", "anneals by molecular dynamics, and relaxations with a learned potential, and not DFT (171 atoms): 51 s on one shared H100.", "relaxations with a learned potential, and not DFT (171 atoms): 2 s on one shared H100.", "rev-vdW-DF2 relaxation of a slab in our DFT code, 5 runs (171 atoms): 76 to 310 s each on 16 vCPUs (AMD EPYC, Intel Xeon).", "rev-vdW-DF2 single point on a slab in our DFT code, with a search for lower electronic states, 4 runs (171 to 199 atoms): 67 to 492 s each on 16 vCPUs (AMD EPYC, Intel Xeon).", "a search for a fragment's poses with the learned potential PET-MAD (154 atoms): 1,726 s on 16 vCPUs (AMD EPYC).", "a search for a step's saddles with the learned potential PET-MAD, 2 runs (154 to 199 atoms): 1,851 to 3,858 s each on 16 vCPUs (AMD EPYC).", "a search for a fragment's poses among spectators with the learned potential PET-MAD (199 atoms): 2,104 s on 16 vCPUs (Intel Xeon).", "rev-vdW-DF2 search for a saddle and its ends in our DFT code, with the learned potential PET-MAD choosing the steps (199 atoms): 1,356 s on 16 vCPUs (Intel Xeon).", "r²SCAN+rVV10 single point on a slab in our DFT code, with a search for lower electronic states, 2 runs (171 to 199 atoms): 231 to 483 s each on 16 vCPUs (AMD EPYC, Intel Xeon).", "optB88-vdW single point on a slab in our DFT code, with a search for lower electronic states, 2 runs (171 to 199 atoms): 123 to 157 s each on 16 vCPUs (Intel Xeon).", "RPBE single point on a slab in our DFT code, with a search for lower electronic states, 2 runs (171 to 199 atoms): 60 to 112 s each on 16 vCPUs (AMD EPYC, Intel Xeon).", "rev-vdW-DF2 force constants of an adsorbate by finite differences in our DFT code, 5 runs (199 atoms): 1,044 to 2,854 s each on 16 vCPUs (Intel Xeon)."]}